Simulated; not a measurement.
{"fragment": "cyclo[CCHCHCHCH]", "formula": "C5H4", "face": "η₂-CuAl(001)", "about": "Part of a network of reactions for the thermal atomic layer deposition of CuAl on itself. The slab was cut from the crystal at rev-vdW-DF2's lattice (a = 12.064, b = 4.085, c = 6.914 Å), and is 11.3 Å thick, with its lowest 70% of atoms held and Al and Cu outermost. That cell is monoclinic, with β = 124.9°. In rev-vdW-DF2 it had the lowest surface energy of 43 endings of 6 low-index faces that aren't polar, each in its smallest cell, at chemical potentials midway between those of the film's equilibria with its two neighbouring solids. In rev-vdW-DF2's tests of this slab with Cl, CO and an adatom, a finer k-mesh than the energies' moved an energy of adsorption by up to 0.02 eV (1.6%), a wider cell (where the site was the same) by 0.01 eV (1.1%), and more held layers by 0.05 eV (3.6%), where the percentages are of those energies' mean size. The film is taken to be this form of the crystal, though it may grow in another, or be amorphous.", "method": "Plane-wave PAW DFT. rev-vdW-DF2 made the structures and vibrations, from starts that learned potentials proposed, and r²SCAN+rVV10, optB88-vdW and RPBE are single points on those structures. optB88-vdW is close kin to rev-vdW-DF2, so their agreement shows little, and RPBE has no dispersion, so it binds large fragments too weakly. A star marks what is adsorbed. Each fragment is alone in its cell on a clean face, where a film that grows is crowded and rough. Energies are electronic, with no zero-point energy unless they say so. The slab is Al60Cu55, with its lowest 80 atoms held, in a cell of 1.23 nm² by 27.5 Å, with a dipole correction. Its k-mesh is 2×2 shifted for structures and 3×3 shifted for energies, which are extrapolated from a Gaussian smearing of 0.2 eV. Each energy had a search for lower electronic states. rev-vdW-DF2's also tested for a magnet, and the other methods have spin only where it found one. Free molecules and solids were relaxed in rev-vdW-DF2 too, in cells and meshes of their own, and each method has one cutoff for them and the slab. Atoms count as bonded within 1.22 times the sum of their covalent radii plus 0.1 Å, and hollows of different stacking aren't told apart. Wavenumbers are with the slab held still, so by the reduced mass the stretch of a bond to one of its atoms is too low, by up to about half where that atom is much the lighter.", "search": "The learned potential PET-MAD relaxed 112 starts, which were made by docking it at random sites. It then tried 96 changes to the lowest. Another learned potential relaxed 144 more starts. DFT relaxed 5 of the proposed structures.", "known_errors": ["Against 9 binding energies of H, O and small molecules on Ru, Rh and Ir, derived from measurements, the mean absolute error was 0.33 eV (29% of the mean size) in rev-vdW-DF2, 0.49 (43%) in r²SCAN+rVV10, 0.33 (29%) in optB88-vdW and 0.29 (25%) in RPBE. In rev-vdW-DF2, all of them were too strong. RPBE's error is mostly that of NH₃ and two alkanes, which it binds too weakly or not at all. In rev-vdW-DF2, 7 differences between them of over 0.2 eV (0.61 on average) were 25% off, and 100% had the right sign. So rev-vdW-DF2 missed our pass mark (0.2 eV and 25%, with differences under 50% off and 85% right in sign). Trends between faces are barely tested. No measured case had a halogen, a precursor or a large ligand, or was on Mo or a compound.", "A random 75 early fragments were searched again, about three times as hard and from another seed. In rev-vdW-DF2 that found a state over 0.1 eV lower (3% of a mean formation energy) in 6 of them, by at most 0.8 eV. The larger ones among them had had about 50 to 65 starts on PET-MAD, where later ones have 112."], "first_starts_that_became_something_else_on_PET-MAD": {"cyclo[CCCHCHCH]* + H*": 1, "cyclo[CCHCCHCH]* + H*": 1}, "formation_energy_eV": {"reaction": "5 CH4(g) → cyclo[CCHCHCHCH]* + 8 H2(g)", "rev-vdW-DF2": 5.09, "r²SCAN+rVV10": 5.9, "optB88-vdW": 4.94, "RPBE": 6.44, "range": "1.50 eV, 27% of their mean size (0.96 eV without RPBE)", "signs": "agree"}, "in_rev-vdW-DF2": {"bonded": "C to 1 Al (×3)", "bonds_to_the_slab_Å": {"C1–Al(s)": [1.99], "C2–Al(s)": [2.24], "C8–Al(s)": [2.25]}, "own_bonds_Å": {"C1–C2": 1.44, "C2–H3": 1.1, "C2–C4": 1.45, "C4–H5": 1.09, "C4–C6": 1.38, "C6–H7": 1.09, "C1–C8": 1.44, "C6–C8": 1.45, "C8–H9": 1.1}, "bader_charge_e": -1.46, "bader_charges_e": {"C1": -0.63, "C2": -0.42, "H3": 0.04, "C4": -0.06, "H5": 0.03, "C6": -0.06, "H7": 0.03, "C8": -0.42, "H9": 0.04}, "work_function_eV": {"clean": 4.09, "with_it": 4.09}, "largest_move_of_a_slab_atom_Å": 0.41, "poses_and_their_eV_above_it_on_the_structures_mesh": [["C to 1 Al (×3)", 0.0], ["C to 1 Al (×3)", 0.27], ["C to 1 Al and 1 Cu; C to 1 Al", 0.47], ["C to 1 Al and 1 Cu; C to 1 Al", 0.75]], "structure_Å": "C1 0.00 0.00 1.68; C2 0.61 -1.22 2.12; H3 1.69 -1.32 2.24; C4 -0.36 -1.97 2.90; H5 -0.18 -2.93 3.39; C6 -1.55 -1.27 2.90; H7 -2.47 -1.57 3.40; C8 -1.36 -0.06 2.12; H9 -1.98 0.84 2.24; Al(s) 0.67 1.13 0.18; Al(s) 0.79 -2.39 0.21; Al(s) -2.47 -0.46 0.21"}, "run_times": ["a search for a fragment's poses with the learned potential PET-MAD (124 atoms): 567 s on 16 vCPUs (Intel Xeon).", "relaxations with a learned potential, and not DFT (124 atoms): 9 s on one shared H100.", "rev-vdW-DF2 relaxation of a slab, 6 runs (115 to 124 atoms): 102 to 665 s each on 16 vCPUs (AMD EPYC, Intel Xeon).", "rev-vdW-DF2 single point on a slab, with a search for lower electronic states, 3 runs (115 to 124 atoms): 61 to 806 s each on 16 vCPUs (Intel Xeon).", "r²SCAN+rVV10 single point on a slab, with a search for lower electronic states, 2 runs (115 to 124 atoms): 171 to 286 s each on 16 vCPUs (AMD EPYC, Intel Xeon).", "optB88-vdW single point on a slab, with a search for lower electronic states, 2 runs (115 to 124 atoms): 61 to 266 s each on 16 vCPUs (AMD EPYC, Intel Xeon).", "RPBE single point on a slab, with a search for lower electronic states, 2 runs (115 to 124 atoms): 43 to 60 s each on 16 vCPUs (AMD EPYC).", "rev-vdW-DF2 force constants of an adsorbate by finite differences in the DFT code, 2 runs (124 atoms): 855 to 1,021 s each on 16 vCPUs (Intel Xeon)."]}